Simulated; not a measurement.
{"formula": "Mn2AlSi", "space_group": "I4/mmm", "property": "magnetic ground state among collinear orders", "method": {"name": "r²SCAN", "program": "dft", "known_error": "On metals of V to Ni other than oxides and halides in our tests, it told rightly whether a magnet has a net moment or is an antiferromagnet in 82 of 96, made strong magnets' net moments 14% too large on average, and gave moments to 13 of 22 that have no magnetic order. Its competing phases and elements may have used one too. Put on one zero, their energies agreed within 0.13 meV per atom in nine of ten, but about one magnetic run in fifty ended in another state."}, "notes": ["The moments are spins alone, and a site's is that within a sphere whose radius is about 0.4 of its atom's shortest bond.", "r²SCAN can give a metal moments that are too large, or that the real one lacks, and can choose the wrong order."], "caution": "Some of these results are doubtful; see the notes after them.", "values": {"magnetic_order": "antiferromagnetic", "kind_of_order_is_decided_in_this_method": true, "net_moment_μB_per_formula_unit": 0.0, "site_moments_μB": {"Mn": [2.98, -2.98]}, "list_of_orders": [{"order": "the ground state's order (spins opposed in none of the Mn–Mn pairs at 2.63 Å and all at 3.59 Å)", "energy_meV_per_magnetic_atom": -34}, {"order": "spins opposed in none of the Mn–Mn pairs at 2.63 Å and half at 3.59 Å", "energy_meV_per_magnetic_atom": -21}, {"order": "parallel spins", "energy_meV_per_magnetic_atom": 0}, {"order": "spins opposed in all of the Mn–Mn pairs at 2.63 Å and none at 3.59 Å", "energy_meV_per_magnetic_atom": 32}]}, "structure": {"cell": {"a": 3.781, "c": 7.2}, "sites": [["Mn", "4d", 0, 0.5, 0.25], ["Al", "2a", 0, 0, 0], ["Si", "2b", 0, 0, 0.5]], "relaxed_in": "r²SCAN", "starting_structure": "a calculated one from the Alexandria database"}, "ground_state": {"method": "r²SCAN", "program": "dft", "energy_above_hull_meV_per_atom": 33}, "notes_on_the_results": {"notes": ["By their coarse meshes of k-points, the list's energies can be several meV off.", "Spins are parallel out to 2.67 Å, and opposed in all of the Mn–Mn pairs at 3.60 Å and in none at 3.78 Å. The spins form alternating (001) layers, 3.6 Å apart.", "This is the lowest state found from 15 collinear starts. The list's distances and energies, per Mn, are from rougher runs with fewer k-points, on the structure relaxed from parallel spins. With the two compared states relaxed and with the full k-points, this state lies 52 meV per Mn below parallel spins. The list leaves out further states, from +95 up."]}}